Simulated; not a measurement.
{"formula": "AgF2", "space_group": "Cmce", "property": "lattice thermal conductivity", "of": {"temperature_K": 300}, "method": {"name": "harmonic phonons by finite displacements in r²SCAN", "program": "Our DFT code for the forces and phonopy 4.13 for the interpolation, with our own scripts for the force constants and sums", "known_error": "In our tests of r²SCAN, 11 of 136 crystals with a measured structure had an imaginary mode, and in 7 crystals whose lowest mode was at 20i to 73i cm⁻¹, VASP's lay within 9 cm⁻¹ of it."}, "notes": ["Wavevectors q are in the reciprocal axes of the conventional cell.", "The remaining notes are on the crystal's structure and ground state.", "r²SCAN can choose the wrong magnetic order, or give one to a crystal that really has none."], "caution": "The crystal's structure or ground state is in some doubt; see the notes after the results.", "structure": {"cell": {"a": 5.654, "b": 5.721, "c": 5.174}, "sites": [["Ag", "4a", 0, 0, 0], ["F", "8e", 0.25, 0.1473, 0.25]], "relaxed_in": "r²SCAN", "starting_structure": "a calculated one from the Materials Project"}, "values": {"conductivity_W_per_m_K": null}, "ground_state": {"method": "r²SCAN", "program": "our DFT code", "energy_above_hull_meV_per_atom": 0, "magnetic_order": "antiferromagnetic"}, "notes_on_the_results": {"notes": ["No conductivity was calculated, since the Boltzmann equation needs every phonon to be real.", "There are imaginary modes at 1 of the 6 wavevectors that were calculated. The lowest calculated mode is 29i cm⁻¹ at the zone-boundary point q = (1, 0, 0). It has 100% of its kinetic energy on F. F moves furthest. So the crystal would distort at 0 K, unless zero-point motion prevents it. Heat can make such a structure stable, which harmonic phonons can't show.", "The remaining notes are on the crystal's structure and ground state.", "The crystal's relaxation began in space group P2_1/c with 6 atoms in the primitive cell, and ended within 0.03 Å of the higher symmetry of space group Cmce.", "Without a U, the gap in r²SCAN of a compound with moments on an open d shell can be several times too narrow."]}, "run_times": {"this_property": ["Our DFT code, r²SCAN single point, 30 runs (spin-polarised): from 13 s (6 atoms, 768 k-points) to 57 s (12 atoms, 384 k-points) on 16 vCPUs (AMD EPYC), summing to 15 min.", "Our DFT code, PBEsol+U single point, 4 runs (6 atoms, spin-polarised): from 8 s (72 k-points, light settings) to 12 s (96 k-points) on 4 vCPUs (AMD EPYC), summing to 40 s.", "Our DFT code, PBEsol+U search for the lowest filling of the orbitals, 2 runs (6 atoms, 36 k-points, spin-polarised, light settings): 7 to 8 s each on 4 vCPUs (AMD EPYC).", "Our DFT code, PBEsol+U relaxation (6 atoms, 96 k-points, spin-polarised, 7 steps): 22 s on 4 vCPUs (AMD EPYC).", "Our DFT code, PBEsol+U relaxation (6 atoms, 450 k-points, spin-polarised, 2 steps): 10 s on 16 vCPUs (AMD EPYC).", "Our DFT code, PBEsol+U single point with band energies, 2 runs (6 atoms, 450 k-points, spin-polarised): 11 s (bands at 336 k-points) and 14 s (bands at 164 k-points) on 16 vCPUs (AMD EPYC).", "Our DFT code, PBEsol+U single point with band energies (6 atoms, 450 k-points, bands at 60 k-points, spin-polarised): 27 s on 4 vCPUs (AMD EPYC).", "Our DFT code, PBEsol+U DFPT permittivity and Born charges with their ground state (6 atoms, 200 k-points, 800-point k-mesh for the field's response in a reduced basis, 1,440-point k-mesh for the sum of the electric susceptibility, spin-polarised): 2.8 min on 16 vCPUs (AMD EPYC).", "phonopy, phonon spectrum and thermal properties from given force constants (6 atoms): 2 s on 4 vCPUs (AMD EPYC).", "phonopy, phonon density of states from given force constants (6 atoms): 1 s on 4 vCPUs (AMD EPYC).", "Together these used 5.1 vCPU-hours."]}}